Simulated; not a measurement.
{"formula": "Ca2AgZn6", "space_group": "Fm-3m", "property": "relaxed structure and formation energy", "method": {"name": "r²SCAN", "program": "dft", "known_error": "On alloys and other crystals with few anions or none in our tests, it missed measured formation enthalpies by 0.05 eV per atom and volumes by 1.5% on average. Its competing phases and elements may have used any of our builds. Put on one zero, their energies agreed within 0.13 meV per atom in nine of ten, but about one magnetic run in fifty ended in another state."}, "notes": ["A learned potential took the relaxation's first steps, and DFT finished it. No distortion of lower symmetry was looked for, except any that an order of spins or orbitals brings, so the crystal may be unstable against one.", "The hull is built from a list of measured and predicted phases of these elements, in the same method. Most of those were relaxed by a learned potential and then loosely by DFT, which in a few left the potential's cell as it was.", "In our tests the cohesive energies of 22 transition metals missed by 0.4 eV per atom on average, and a compound carries its elements' errors in proportion.", "The states at the Fermi level are averaged over about 0.1 eV.", "The formation energy is relative to fcc Ca, fcc Ag and hcp Zn.", "Our list of phases has no other structure of this formula, so none was compared."], "caution": "Some of these results are doubtful; see the notes after them.", "structure": {"cell": {"a": 8.9}, "sites": [["Ca", "8c", 0.25, 0.25, 0.25], ["Ag", "4a", 0, 0, 0], ["Zn", "24e", 0.2902, 0, 0]], "relaxed_in": "r²SCAN", "before_relaxation": {"source": "a calculated one from the Alexandria database", "space_group": "Fm-3m", "cell": {"a": 9.019}, "sites": [["Ca", "8c", 0.25, 0.25, 0.25], ["Ag", "4a", 0, 0, 0], ["Zn", "24e", 0.2899, 0, 0]]}}, "values": {"formation_energy_eV_per_atom": -0.159, "energy_above_hull_meV_per_atom": 117, "cohesive_energy_eV_per_atom": 1.92, "band_gap_eV": 0.0, "states_at_fermi_level_per_eV_per_atom": 0.52, "unenhanced_sommerfeld_coefficient_mJ_per_K2_per_mol_of_atoms": 1.21, "density_g_per_cm3": 5.47, "volume_Å3_per_atom": 19.58, "magnetic_order": "none", "dimensions_of_bonding": 3, "is_polar": false, "nearest_neighbours_Å": {"Ag–Zn": 2.58, "Ca–Zn": 3.17}, "neighbours": {"Ca": "12 Zn at 3.17 Å [distorted cuboctahedron]", "Ag": "6 Zn at 2.58 Å [octahedron]", "Zn": "1 Ag at 2.58 Å, 4 Zn at 2.64 Å and 4 Ca at 3.17 Å"}, "shortest_distances_of_other_pairs_Å": {"Ca–Ag": 3.85}, "lowest_mixture_of_other_formulas": [{"formula": "CaZn5", "space_group": "P6/mmm", "share_of_atoms": 0.667, "formation_energy_eV_per_atom": -0.263, "structure_is_from": "the Materials Project"}, {"formula": "Ca2Ag3Zn", "space_group": "Cm", "share_of_atoms": 0.222, "formation_energy_eV_per_atom": -0.294, "structure_is_from": "OQMD"}, {"formula": "CaZn2", "space_group": "Imma", "share_of_atoms": 0.111, "formation_energy_eV_per_atom": -0.318, "structure_is_from": "the Materials Project"}], "energy_above_that_mixture_meV_per_atom": 117}, "notes_on_the_results": {"notes": ["In a separate calculation of its elastic constants at 0 K, a strain lowered the structure's energy, so it came out mechanically unstable. These values are for it undistorted.", "No lower state came from starting with parallel spins."]}, "run_times": {"relaxation_and_ground_state": ["The learned potential PET-MAD, first guess at the structure, which DFT may not use (9 atoms): 15 s on 4 vCPUs (AMD EPYC).", "r²SCAN single point, 5 runs (9 atoms): from 5 s (6×6×6 k-mesh, light settings) to 9 s (6×6×6 k-mesh, spin-polarised, light settings) on 4 vCPUs (Intel Xeon), summing to 37 s.", "r²SCAN relaxation (9 atoms, 6×6×6 k-mesh, 4 steps): 9 s on 4 vCPUs (Intel Xeon).", "r²SCAN single point with band energies (9 atoms, 7×7×7 k-mesh, bands at 68 k-points): 25 s on 4 vCPUs (Intel Xeon).", "Together these used 5.7 vCPU-minutes."]}}